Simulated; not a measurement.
{"material": "Be on H-terminated diamond(111)", "family": "contacts to diamond", "design": {"semiconductor": "diamond", "face": "(111)", "contact": "Be", "termination": "H"}, "name": "Be on H-terminated diamond(111)", "semiconductor": "diamond", "semiconductor_face": "(111)", "contact": "Be", "contact_structure": "hcp", "contact_space_group": "P6_3/mmc", "spin": "none, so any magnetic order is left out", "terminating_element": "H", "segregated_element": null, "method": "Periodic cells of alternating semiconductor and contact, each with two interfaces and its own orientation of the contact, which takes the strain. The learned potential PET-MAD chose each cell's endings and arrangement. Our DFT code then relaxed all but the semiconductor's middle in r²SCAN (PAW, 480 eV). A barrier joins r²SCAN's Fermi level to the bulk's HSE06 band edges through the electrostatic potential in that middle, with spin–orbit coupling in the valence edge. It and the interface energy are means of the cell's two interfaces. The interface energy is against the bulk semiconductor and the strained contact, whose strain energy is the learned potential's, at the chemical potentials given, which are in the middle of any range that is left free, and against the pure element for any added atoms. That with no reservoir has each cell at the potentials that favour it least, of those that the two crystals allow. A relaxation has settled once its forces are under 0.12 eV/Å and the next step promises under 0.03 eV, or once they are under 0.35 eV/Å and two steps have gained under 0.03 eV.", "check_against_measurements": {"summary": "This method failed its comparison with measurements on such contacts. Against published hole barriers of 38 contacts on bare or terminated diamond, it was 0.62 eV off (root mean square), and 0.31 eV too high on average. The difference between two contacts or terminations was 0.66 eV off, which ties with the 0.67 eV of predicting none. Compounds and interface energies are unchecked. That comparison came before terminated faces were made to keep their order, and a rerun of most of those cases was no better. The calculated gap is 5.30 eV, against a measured 5.47 (as quoted by Baumann and Nemanich, Journal of Applied Physics 83, 2072, 1998). So these values are this method's, and aren't known to be a real contact's.", "properties": {}}, "notes": ["every interface is clean and at 0 K; the search lets the outer 3 to 4 Å of each crystal mix, which for a reactive metal can take up most or all of the contact, as that may be only 11 Å thick", "the search is short and can miss the lowest arrangement, and the barriers have no image lowering or band bending", "the k-mesh is shifted to leave out the zone's centre, so states at a band's very edge aren't sampled; a negative barrier means that the Fermi level lies in the band, and its size is rough", "VASP supplied the band edges' small steps from the k-mesh to the true extrema, and the spin–orbit shift", "each face has one terminating atom for each of its outer atoms, and the search favoured arrangements that keep that layer on it under the contact"], "caution": "Some of these results are doubtful; see the notes after them.", "electron_barrier_eV": 4.8, "hole_barrier_eV": 0.5, "hse06_band_gap_eV": 5.3, "interface_energy_J_per_m2": 0.6, "interface_energy_with_no_reservoir_J_per_m2": 0.6, "values_are": "means over the cells", "cells_without_a_result": 0, "barrier_standard_error_eV": 0.1, "barrier_standard_error_is": "from the 0.14 eV by which such a contact's cells usually scatter", "chemical_potentials_against_the_elements_eV": {"C": 0.0, "Be": 0.0}, "cells": [{"contact_face": "(0001)", "contact_strains_percent": [-1.9, -1.9], "area_angstrom2": 38.4, "formula": "C140H14Be72", "electron_barrier_eV": 4.82, "hole_barrier_eV": 0.47, "interface_energy_J_per_m2": 0.66, "rough_electron_barriers_at_the_semiconductors_upper_and_lower_faces_from_the_field_in_its_middle_eV": [4.91, 4.74], "k_mesh": [6, 6, 1], "largest_force_eV_per_angstrom": 0.184, "relaxation_settled": true, "thickest_mixed_layer_angstrom": 0.0, "contact_atoms": 72, "contact_atoms_over_3.6_angstrom_from_the_semiconductors": 72, "structure_from_the_learned_potential": {"lattice_angstrom": [[-1.259, 6.541, 0.0], [-5.035, -4.361, 0.0], [-1.323, -3.645, 39.805]], "species": ["Be", "Be", "Be", "Be", "Be", "Be", "Be", "Be", "Be", "Be", "Be", "Be", "Be", "Be", "Be", "Be", "Be", "Be", "H", "H", "H", "H", "H", "H", "H", "C", "C", "C", "C", "C", "C", "C", "C", "C", "C", "C", "C", "C", "C", "C", "C", "C", "C", "C", "C", "C", "C", "C", "C", "C", "C", "C", "C", "C", "C", "C", "C", "C", "C", "C", "C", "C", "C", "C", "C", "C", "C", "C", "C", "C", "C", "C", "C", "C", "C", "C", "C", "C", "C", "C", "C", "C", "C", "C", "C", "C", "C", "C", "C", "C", "C", "C", "C", "C", "C", "C", "C", "C", "C", "C", "C", "C", "C", "C", "C", "C", "C", "C", "C", "C", "C", "C", "C", "C", "C", "C", "C", "C", "C", "C", "C", "C", "C", "C", "C", "C", "C", "C", "C", "C", "C", "C", "C", "C", "C", "C", "C", "C", "C", "C", "C", "C", "C", "C", "C", "C", "C", "C", "C", "C", "C", "C", "C", "C", "C", "C", "C", "C", "C", "C", "C", "C", "C", "C", "C", "H", "H", "H", "H", "H", "H", "H", "Be", "Be", "Be", "Be", "Be", "Be", "Be", "Be", "Be", "Be", "Be", "Be", "Be", "Be", "Be", "Be", "Be", "Be", "Be", "Be", "Be", "Be", "Be", "Be", "Be", "Be", "Be", "Be", "Be", "Be", "Be", "Be", "Be", "Be", "Be", "Be", "Be", "Be", "Be", "Be", "Be", "Be", "Be", "Be", "Be", "Be", "Be", "Be", "Be", "Be", "Be", "Be", "Be", "Be"], "cartesian_positions_angstrom": [[-0.946, 2.106, -16.447], [-0.527, -0.075, -16.447], [-2.624, 0.652, -16.447], [-1.366, 4.286, -16.446], [-4.723, 1.379, -16.447], [-3.884, -2.982, -16.446], [-4.303, -0.802, -16.446], [-3.044, 2.832, -16.446], [-2.205, -1.528, -16.446], [-1.364, 0.894, -14.612], [-1.783, 3.075, -14.611], [-4.721, -2.013, -14.611], [-3.462, 1.621, -14.611], [-5.56, 2.348, -14.611], [-3.042, -0.56, -14.611], [-2.203, 5.256, -14.611], [-3.882, 3.802, -14.61], [-5.141, 0.168, -14.61], [-3.778, 2.189, -11.602], [-2.503, 0.006, -11.603], [-5.022, 0.019, -11.603], [-3.781, -2.176, -11.602], [-1.256, 2.191, -11.605], [-5.024, -4.349, -11.6], [-2.508, 4.37, -11.596], [-3.772, 2.191, -10.502], [-2.511, 0.01, -10.504], [-1.256, 2.187, -10.506], [-3.772, -2.168, -10.503], [-5.025, 0.009, -10.504], [-5.027, -4.353, -10.501], [-2.511, 4.369, -10.497], [-2.511, -1.442, -10.018], [-1.251, 0.734, -10.018], [-3.768, 0.738, -10.017], [-5.034, -1.444, -10.017], [-1.25, 5.095, -10.016], [-2.512, 2.915, -10.014], [-5.029, 2.92, -10.018], [-5.03, 2.915, -8.473], [-3.774, 0.736, -8.474], [-2.518, -1.446, -8.478], [-5.035, -1.452, -8.475], [-1.256, 5.095, -8.473], [-2.514, 2.912, -8.473], [-1.256, 0.73, -8.476], [-2.513, 1.459, -7.962], [-5.033, 1.46, -7.964], [-5.033, -2.904, -7.962], [-3.77, 3.643, -7.961], [-1.256, 3.641, -7.963], [-3.778, -0.72, -7.962], [-1.258, -0.723, -7.96], [-2.514, 1.46, -6.42], [-5.034, 1.455, -6.423], [-5.033, -2.903, -6.422], [-3.772, 3.64, -6.42], [-1.257, 3.637, -6.419], [-3.774, -0.72, -6.42], [-1.256, -0.725, -6.42], [-2.514, 4.364, -5.907], [-2.513, 0.006, -5.91], [-3.774, -2.176, -5.909], [-3.776, 2.185, -5.907], [-5.032, -4.356, -5.908], [-1.254, 2.184, -5.908], [-5.033, 0.003, -5.907], [-3.775, 2.181, -4.364], [-3.774, -2.181, -4.367], [-5.033, -4.354, -4.365], [-2.515, 0.003, -4.37], [-2.514, 4.366, -4.367], [-5.035, 0.001, -4.366], [-1.258, 2.186, -4.37], [-5.033, -1.454, -3.854], [-1.256, 5.093, -3.852], [-3.774, 0.727, -3.854], [-5.03, 2.909, -3.853], [-1.259, 0.734, -3.854], [-2.516, 2.911, -3.856], [-2.517, -1.45, -3.854], [-5.036, -1.454, -2.313], [-1.259, 5.088, -2.313], [-3.777, 0.727, -2.313], [-5.036, 2.907, -2.313], [-1.259, 0.727, -2.313], [-2.518, 2.907, -2.313], [-2.518, -1.454, -2.313], [-3.777, -0.727, -1.799], [-5.036, 1.454, -1.799], [-2.518, 1.454, -1.799], [-3.777, 3.634, -1.799], [-5.036, -2.907, -1.799], [-1.259, 3.634, -1.799], [-1.259, -0.727, -1.799], [-3.777, -0.727, -0.257], [-5.036, 1.454, -0.257], [-2.518, 1.454, -0.257], [-3.777, 3.634, -0.257], [-5.036, -2.907, -0.257], [-1.259, 3.634, -0.257], [-1.259, -0.727, -0.257], [-2.518, 0.0, 0.257], [-3.777, 2.18, 0.257], [-1.259, 2.18, 0.257], [-2.518, 4.361, 0.257], [-3.777, -2.18, 0.257], [-5.036, 0.0, 0.257], [-1.259, 6.541, 0.257], [-2.518, 0.0, 1.799], [-3.777, 2.18, 1.799], [-1.259, 2.18, 1.799], [-2.518, 4.361, 1.799], [-3.777, -2.18, 1.799], [-5.036, 0.0, 1.799], [-1.259, 6.541, 1.799], [-1.259, 0.727, 2.313], [-2.518, 2.907, 2.313], [-5.036, -1.454, 2.313], [-1.259, 5.088, 2.313], [-2.518, -1.454, 2.313], [-3.777, 0.727, 2.313], [-5.036, 2.907, 2.313], [-1.255, 0.727, 3.854], [-2.518, 2.905, 3.853], [-5.03, -1.459, 3.854], [-1.255, 5.086, 3.854], [-2.513, -1.454, 3.851], [-3.773, 0.724, 3.855], [-5.034, 2.908, 3.856], [-1.255, 3.629, 4.368], [-1.256, -0.727, 4.366], [-2.515, 1.451, 4.37], [-5.033, -2.91, 4.369], [-3.772, -0.73, 4.367], [-5.03, 1.454, 4.368], [-3.774, 3.635, 4.364], [-1.254, 3.638, 5.909], [-3.775, -0.723, 5.91], [-2.513, 1.458, 5.912], [-5.035, -2.904, 5.911], [-3.775, 3.636, 5.905], [-1.262, -0.724, 5.907], [-5.034, 1.457, 5.908], [-1.258, 2.188, 6.424], [-3.773, -2.177, 6.425], [-2.519, 0.005, 6.424], [0.0, -0.001, 6.425], [-5.034, 0.005, 6.419], [-2.515, 4.361, 6.42], [-3.775, 2.183, 6.422], [-2.514, 0.003, 7.969], [-1.256, 2.185, 7.968], [-3.773, -2.178, 7.971], [0.005, 0.002, 7.971], [-5.032, 0.002, 7.965], [-2.513, 4.363, 7.965], [-3.772, 2.182, 7.967], [-5.031, -1.45, 8.456], [-1.254, 0.73, 8.46], [-5.028, 2.908, 8.454], [-2.513, -1.451, 8.458], [-3.774, 0.731, 8.461], [-1.254, 5.09, 8.46], [-2.516, 2.909, 8.456], [-5.029, -1.45, 9.555], [-1.258, 0.721, 9.559], [-2.513, -1.448, 9.557], [-5.027, 2.908, 9.552], [-1.246, 5.091, 9.558], [-3.781, 0.74, 9.56], [-2.513, 2.911, 9.554], [-2.263, -1.531, 12.556], [-4.362, -0.804, 12.557], [-2.683, 0.65, 12.558], [-3.103, 2.83, 12.558], [-4.781, 1.376, 12.558], [-3.943, -2.984, 12.558], [-1.424, 4.283, 12.558], [-1.005, 2.103, 12.558], [-0.585, -0.077, 12.558], [-5.203, 0.165, 14.396], [-3.105, -0.562, 14.396], [-3.525, 1.618, 14.396], [-1.846, 3.072, 14.396], [-3.944, 3.799, 14.396], [-5.623, 2.345, 14.396], [-2.266, 5.253, 14.396], [-4.784, -2.016, 14.396], [-1.427, 0.892, 14.397], [-3.106, 2.827, 16.194], [-4.784, 1.373, 16.194], [-2.686, 0.646, 16.194], [-1.427, 4.28, 16.194], [-4.365, -0.807, 16.194], [-2.267, -1.534, 16.194], [-1.008, 2.1, 16.195], [-3.945, -2.988, 16.194], [-0.588, -0.08, 16.194], [-3.944, 3.794, 17.983], [-5.623, 2.341, 17.983], [-3.525, 1.614, 17.983], [-2.266, 5.248, 17.983], [-5.203, 0.16, 17.983], [-3.105, -0.566, 17.983], [-1.846, 3.068, 17.983], [-4.784, -2.02, 17.983], [-1.427, 0.887, 17.983], [-3.106, 2.824, 19.77], [-4.785, 1.37, 19.77], [-2.687, 0.644, 19.77], [-1.428, 4.278, 19.77], [-4.365, -0.81, 19.77], [-2.267, -1.537, 19.77], [-1.008, 2.097, 19.77], [-3.946, -2.99, 19.77], [-0.588, -0.083, 19.77], [-3.946, 3.791, 21.559], [-5.624, 2.337, 21.559], [-3.526, 1.611, 21.559], [-2.267, 5.245, 21.559], [-5.204, 0.157, 21.559], [-3.106, -0.57, 21.559], [-1.847, 3.064, 21.559], [-4.785, -2.023, 21.559], [-1.428, 0.884, 21.559]]}, "structure_relaxed_in_r2scan": {"lattice_angstrom": [[-1.259, 6.541, 0.0], [-5.035, -4.361, 0.0], [-1.32, -3.639, 39.881]], "species": ["Be", "Be", "Be", "Be", "Be", "Be", "Be", "Be", "Be", "Be", "Be", "Be", "Be", "Be", "Be", "Be", "Be", "Be", "H", "H", "H", "H", "H", "H", "H", "C", "C", "C", "C", "C", "C", "C", "C", "C", "C", "C", "C", "C", "C", "C", "C", "C", "C", "C", "C", "C", "C", "C", "C", "C", "C", "C", "C", "C", "C", "C", "C", "C", "C", "C", "C", "C", "C", "C", "C", "C", "C", "C", "C", "C", "C", "C", "C", "C", "C", "C", "C", "C", "C", "C", "C", "C", "C", "C", "C", "C", "C", "C", "C", "C", "C", "C", "C", "C", "C", "C", "C", "C", "C", "C", "C", "C", "C", "C", "C", "C", "C", "C", "C", "C", "C", "C", "C", "C", "C", "C", "C", "C", "C", "C", "C", "C", "C", "C", "C", "C", "C", "C", "C", "C", "C", "C", "C", "C", "C", "C", "C", "C", "C", "C", "C", "C", "C", "C", "C", "C", "C", "C", "C", "C", "C", "C", "C", "C", "C", "C", "C", "C", "C", "C", "C", "C", "C", "C", "C", "H", "H", "H", "H", "H", "H", "H", "Be", "Be", "Be", "Be", "Be", "Be", "Be", "Be", "Be", "Be", "Be", "Be", "Be", "Be", "Be", "Be", "Be", "Be", "Be", "Be", "Be", "Be", "Be", "Be", "Be", "Be", "Be", "Be", "Be", "Be", "Be", "Be", "Be", "Be", "Be", "Be", "Be", "Be", "Be", "Be", "Be", "Be", "Be", "Be", "Be", "Be", "Be", "Be", "Be", "Be", "Be", "Be", "Be", "Be"], "cartesian_positions_angstrom": [[-0.944, 2.111, -16.464], [-0.525, -0.07, -16.464], [-2.622, 0.657, -16.464], [-1.364, 4.291, -16.464], [-4.721, 1.384, -16.464], [-3.881, -2.977, -16.464], [-4.301, -0.796, -16.464], [-3.042, 2.838, -16.464], [-2.203, -1.523, -16.464], [-1.366, 0.892, -14.631], [-1.785, 3.072, -14.63], [-4.723, -2.016, -14.63], [-3.464, 1.618, -14.63], [-5.562, 2.345, -14.63], [-3.044, -0.562, -14.63], [-2.205, 5.252, -14.63], [-3.884, 3.799, -14.63], [-5.143, 0.165, -14.63], [-3.778, 2.187, -11.612], [-2.519, 0.009, -11.614], [-5.039, 0.002, -11.608], [-3.775, -2.179, -11.61], [-1.26, 2.188, -11.606], [-5.034, -4.355, -11.612], [-2.518, 4.364, -11.609], [-3.777, 2.182, -10.512], [-2.516, 0.004, -10.513], [-1.258, 2.186, -10.505], [-3.776, -2.178, -10.51], [-5.036, 0.006, -10.508], [-5.036, -4.356, -10.512], [-2.52, 4.365, -10.509], [-2.519, -1.447, -10.023], [-1.26, 0.732, -10.024], [-3.775, 0.729, -10.024], [-5.034, -1.447, -10.022], [-1.262, 5.094, -10.024], [-2.52, 2.912, -10.023], [-5.036, 2.91, -10.024], [-5.036, 2.911, -8.477], [-3.781, 0.729, -8.479], [-2.52, -1.454, -8.478], [-5.037, -1.451, -8.477], [-1.261, 5.092, -8.478], [-2.517, 2.907, -8.478], [-1.258, 0.732, -8.479], [-2.522, 1.454, -7.964], [-5.04, 1.458, -7.962], [-5.036, -2.903, -7.962], [-3.776, 3.634, -7.963], [-1.262, 3.638, -7.966], [-3.779, -0.724, -7.964], [-1.263, -0.722, -7.966], [-2.514, 1.457, -6.423], [-5.032, 1.457, -6.42], [-5.033, -2.904, -6.42], [-3.772, 3.64, -6.421], [-1.254, 3.636, -6.421], [-3.775, -0.722, -6.422], [-1.257, -0.725, -6.423], [-2.514, 4.366, -5.907], [-2.516, 0.004, -5.91], [-3.775, -2.176, -5.908], [-3.774, 2.186, -5.908], [-5.035, -4.357, -5.907], [-1.258, 2.183, -5.906], [-5.034, 0.006, -5.906], [-3.775, 2.184, -4.367], [-3.776, -2.179, -4.367], [-5.034, -4.358, -4.365], [-2.518, 0.002, -4.369], [-2.517, 4.363, -4.367], [-5.032, 0.003, -4.367], [-1.257, 2.18, -4.366], [-5.036, -1.45, -3.854], [-1.259, 5.09, -3.854], [-3.775, 0.733, -3.854], [-5.035, 2.91, -3.856], [-1.26, 0.727, -3.853], [-2.517, 2.909, -3.854], [-2.519, -1.451, -3.853], [-5.036, -1.454, -2.313], [-1.259, 5.088, -2.313], [-3.777, 0.727, -2.313], [-5.036, 2.907, -2.313], [-1.259, 0.727, -2.313], [-2.518, 2.907, -2.313], [-2.518, -1.454, -2.313], [-3.777, -0.727, -1.799], [-5.036, 1.454, -1.799], [-2.518, 1.454, -1.799], [-3.777, 3.634, -1.799], [-5.036, -2.907, -1.799], [-1.259, 3.634, -1.799], [-1.259, -0.727, -1.799], [-3.777, -0.727, -0.257], [-5.036, 1.454, -0.257], [-2.518, 1.454, -0.257], [-3.777, 3.634, -0.257], [-5.036, -2.907, -0.257], [-1.259, 3.634, -0.257], [-1.259, -0.727, -0.257], [-2.518, 0.0, 0.257], [-3.777, 2.18, 0.257], [-1.259, 2.18, 0.257], [-2.518, 4.361, 0.257], [-3.777, -2.18, 0.257], [-5.036, 0.0, 0.257], [-1.259, 6.541, 0.257], [-2.518, 0.0, 1.799], [-3.777, 2.18, 1.799], [-1.259, 2.18, 1.799], [-2.518, 4.361, 1.799], [-3.777, -2.18, 1.799], [-5.036, 0.0, 1.799], [-1.259, 6.541, 1.799], [-1.259, 0.727, 2.313], [-2.518, 2.907, 2.313], [-5.036, -1.454, 2.313], [-1.259, 5.088, 2.313], [-2.518, -1.454, 2.313], [-3.777, 0.727, 2.313], [-5.036, 2.907, 2.313], [-1.257, 0.726, 3.852], [-2.514, 2.908, 3.856], [-5.032, -1.452, 3.853], [-1.256, 5.089, 3.853], [-2.515, -1.452, 3.852], [-3.773, 0.728, 3.853], [-5.032, 2.908, 3.853], [-1.256, 3.637, 4.37], [-1.258, -0.724, 4.366], [-2.515, 1.454, 4.368], [-5.034, -2.906, 4.362], [-3.775, -0.725, 4.367], [-5.033, 1.456, 4.366], [-3.775, 3.637, 4.364], [-1.252, 3.629, 5.911], [-3.77, -0.728, 5.909], [-2.511, 1.452, 5.908], [-5.033, -2.909, 5.905], [-3.768, 3.632, 5.907], [-1.253, -0.733, 5.907], [-5.028, 1.449, 5.907], [-1.255, 2.179, 6.423], [-3.772, -2.183, 6.42], [-2.511, -0.001, 6.421], [0.005, -0.002, 6.419], [-5.032, -0.002, 6.421], [-2.51, 4.357, 6.426], [-3.772, 2.179, 6.421], [-2.51, -0.011, 7.968], [-1.25, 2.173, 7.967], [-3.772, -2.188, 7.969], [0.01, -0.009, 7.966], [-5.026, -0.008, 7.967], [-2.51, 4.352, 7.973], [-3.769, 2.172, 7.967], [-5.029, -1.46, 8.461], [-1.25, 0.718, 8.456], [-5.027, 2.9, 8.457], [-2.512, -1.463, 8.461], [-3.767, 0.72, 8.46], [-1.25, 5.079, 8.459], [-2.511, 2.897, 8.456], [-5.021, -1.46, 9.561], [-1.246, 0.715, 9.557], [-2.513, -1.467, 9.562], [-5.028, 2.902, 9.557], [-1.253, 5.075, 9.559], [-3.764, 0.715, 9.56], [-2.516, 2.896, 9.556], [-2.264, -1.531, 12.584], [-4.362, -0.804, 12.585], [-2.684, 0.649, 12.585], [-3.103, 2.83, 12.584], [-4.782, 1.376, 12.585], [-3.942, -2.985, 12.585], [-1.425, 4.284, 12.584], [-1.005, 2.103, 12.585], [-0.586, -0.077, 12.585], [-5.205, 0.156, 14.415], [-3.107, -0.571, 14.415], [-3.527, 1.61, 14.415], [-1.848, 3.063, 14.415], [-3.946, 3.79, 14.415], [-5.625, 2.336, 14.416], [-2.268, 5.244, 14.415], [-4.786, -2.024, 14.416], [-1.428, 0.883, 14.416], [-3.101, 2.839, 16.221], [-4.779, 1.385, 16.221], [-2.681, 0.658, 16.221], [-1.422, 4.293, 16.221], [-4.36, -0.795, 16.221], [-2.261, -1.522, 16.221], [-1.003, 2.112, 16.221], [-3.94, -2.975, 16.221], [-0.583, -0.068, 16.221], [-3.949, 3.781, 18.017], [-5.628, 2.327, 18.017], [-3.53, 1.601, 18.017], [-2.271, 5.235, 18.017], [-5.208, 0.147, 18.017], [-3.11, -0.58, 18.017], [-1.851, 3.054, 18.017], [-4.789, -2.034, 18.017], [-1.432, 0.874, 18.017], [-3.1, 2.841, 19.811], [-4.779, 1.387, 19.811], [-2.68, 0.66, 19.811], [-1.422, 4.294, 19.811], [-4.359, -0.793, 19.811], [-2.261, -1.52, 19.811], [-1.002, 2.114, 19.811], [-3.939, -2.974, 19.811], [-0.582, -0.066, 19.811], [-3.949, 3.783, 21.609], [-5.627, 2.329, 21.609], [-3.529, 1.603, 21.609], [-2.27, 5.237, 21.609], [-5.208, 0.149, 21.609], [-3.11, -0.578, 21.609], [-1.85, 3.056, 21.609], [-4.788, -2.031, 21.609], [-1.431, 0.876, 21.609]]}}, {"contact_face": "(0001)", "contact_strains_percent": [-3.7, -3.7], "area_angstrom2": 32.9, "formula": "C132H12Be64", "electron_barrier_eV": 4.77, "hole_barrier_eV": 0.52, "interface_energy_J_per_m2": 0.54, "k_mesh": [6, 4, 1], "largest_force_eV_per_angstrom": 0.127, "relaxation_settled": true, "thickest_mixed_layer_angstrom": 0.0, "contact_atoms": 64, "contact_atoms_over_3.6_angstrom_from_the_semiconductors": 64, "structure_from_the_learned_potential": {"lattice_angstrom": [[0.0, 4.361, 0.0], [-7.553, 0.0, 0.0], [-3.308, -0.816, 41.803]], "species": ["Be", "Be", "Be", "Be", "Be", "Be", "Be", "Be", "Be", "Be", "Be", "Be", "Be", "Be", "Be", "Be", "H", "H", "H", "H", "H", "H", "C", "C", "C", "C", "C", "C", "C", "C", "C", "C", "C", "C", "C", "C", "C", "C", "C", "C", "C", "C", "C", "C", "C", "C", "C", "C", "C", "C", "C", "C", "C", "C", "C", "C", "C", "C", "C", "C", "C", "C", "C", "C", "C", "C", "C", "C", "C", "C", "C", "C", "C", "C", "C", "C", "C", "C", "C", "C", "C", "C", "C", "C", "C", "C", "C", "C", "C", "C", "C", "C", "C", "C", "C", "C", "C", "C", "C", "C", "C", "C", "C", "C", "C", "C", "C", "C", "C", "C", "C", "C", "C", "C", "C", "C", "C", "C", "C", "C", "C", "C", "C", "C", "C", "C", "C", "C", "C", "C", "C", "C", "C", "C", "C", "C", "C", "C", "C", "C", "C", "C", "C", "C", "C", "C", "C", "C", "C", "C", "C", "C", "C", "C", "H", "H", "H", "H", "H", "H", "Be", "Be", "Be", "Be", "Be", "Be", "Be", "Be", "Be", "Be", "Be", "Be", "Be", "Be", "Be", "Be", "Be", "Be", "Be", "Be", "Be", "Be", "Be", "Be", "Be", "Be", "Be", "Be", "Be", "Be", "Be", "Be", "Be", "Be", "Be", "Be", "Be", "Be", "Be", "Be", "Be", "Be", "Be", "Be", "Be", "Be", "Be", "Be"], "cartesian_positions_angstrom": [[-6.09, 2.278, -16.413], [-2.313, 4.458, -16.413], [-6.09, 4.458, -16.412], [-0.425, 1.188, -16.412], [-0.425, 3.368, -16.412], [-4.202, 3.368, -16.412], [-4.202, 1.188, -16.412], [-2.313, 2.278, -16.412], [-7.351, 2.278, -14.573], [-5.462, 1.188, -14.573], [-5.462, 3.368, -14.573], [-1.686, 3.368, -14.573], [-3.574, 4.458, -14.573], [-1.686, 1.187, -14.573], [-7.35, 4.459, -14.572], [-3.574, 2.278, -14.572], [-2.522, 0.002, -11.607], [-1.271, 2.182, -11.606], [-3.784, 2.175, -11.608], [-7.566, -0.002, -11.61], [-5.046, -0.0, -11.612], [-6.304, 2.178, -11.608], [-2.526, 0.002, -10.509], [-7.562, -0.003, -10.511], [-3.789, 2.177, -10.51], [-1.271, 2.181, -10.507], [-5.048, -0.0, -10.513], [-6.301, 2.179, -10.51], [-1.266, 0.726, -10.021], [-2.532, 2.908, -10.022], [-3.788, 0.723, -10.023], [-5.045, 2.908, -10.022], [-6.305, 0.725, -10.021], [-7.562, 2.903, -10.021], [-6.304, 0.728, -8.476], [-1.268, 0.73, -8.474], [-5.045, 2.906, -8.477], [-3.786, 0.731, -8.477], [-2.527, 2.908, -8.476], [-7.564, 2.906, -8.474], [-5.046, 1.453, -7.96], [-1.269, 3.636, -7.962], [-6.304, 3.634, -7.964], [-2.528, 1.455, -7.961], [-7.562, 1.453, -7.961], [-3.787, 3.636, -7.966], [-5.04, 1.452, -6.421], [-6.298, 3.634, -6.422], [-3.78, 3.634, -6.425], [-1.264, 3.632, -6.421], [-2.522, 1.453, -6.422], [-7.557, 1.452, -6.423], [-6.3, 2.178, -5.908], [-5.038, -0.001, -5.906], [-3.782, 2.18, -5.907], [-2.523, 4.361, -5.905], [-1.263, 2.177, -5.906], [-0.005, 4.36, -5.906], [-6.299, 2.182, -4.368], [-3.782, 2.18, -4.365], [-5.041, 0.001, -4.367], [-2.522, 0.002, -4.365], [-0.004, -0.001, -4.365], [-1.263, 2.184, -4.365], [-3.783, 0.726, -3.851], [-5.042, 2.909, -3.851], [-1.262, 0.728, -3.851], [-2.524, 2.909, -3.85], [-6.299, 0.729, -3.852], [-7.556, 2.907, -3.848], [-3.777, 0.727, -2.313], [-5.036, 2.907, -2.313], [-1.259, 0.727, -2.313], [-2.518, 2.907, -2.313], [-6.294, 0.727, -2.313], [-7.553, 2.907, -2.313], [-2.518, 1.454, -1.799], [-3.777, 3.634, -1.799], [0.0, 1.454, -1.799], [-1.259, 3.634, -1.799], [-5.036, 1.454, -1.799], [-6.294, 3.634, -1.799], [-2.518, 1.454, -0.257], [-3.777, 3.634, -0.257], [0.0, 1.454, -0.257], [-1.259, 3.634, -0.257], [-5.036, 1.454, -0.257], [-6.294, 3.634, -0.257], [-1.259, 2.18, 0.257], [-2.518, 4.361, 0.257], [-6.294, 2.18, 0.257], [0.0, 4.361, 0.257], [-3.777, 2.18, 0.257], [-5.036, 4.361, 0.257], [-1.259, 2.18, 1.799], [-2.518, 4.361, 1.799], [-6.294, 2.18, 1.799], [0.0, 4.361, 1.799], [-3.777, 2.18, 1.799], [-5.036, 4.361, 1.799], [0.0, 2.907, 2.313], [-1.259, 0.727, 2.313], [-5.036, 2.907, 2.313], [-6.294, 0.727, 2.313], [-2.518, 2.907, 2.313], [-3.777, 0.727, 2.313], [0.002, 2.909, 3.852], [-1.258, 0.729, 3.85], [-5.035, 2.912, 3.849], [-6.296, 0.726, 3.851], [-2.513, 2.912, 3.852], [-3.779, 0.728, 3.849], [-3.775, 3.636, 4.362], [-2.519, 1.455, 4.358], [-5.038, 1.456, 4.362], [-6.293, 3.634, 4.365], [-1.255, 3.638, 4.365], [-7.553, 1.455, 4.362], [-3.773, 3.632, 5.902], [-6.295, 3.636, 5.904], [-5.035, 1.455, 5.906], [-2.515, 1.453, 5.901], [-1.255, 3.636, 5.904], [-0.001, 1.454, 5.902], [-7.552, 4.362, 6.418], [-6.296, 2.183, 6.415], [-1.258, 2.183, 6.415], [-2.516, 4.36, 6.415], [-3.774, 2.18, 6.416], [-5.033, -0.001, 6.414], [0.003, 0.003, 7.956], [-6.294, 2.184, 7.955], [-1.257, 2.182, 7.955], [-2.516, 4.363, 7.956], [-3.774, 2.184, 7.956], [-5.034, 4.365, 7.956], [-5.036, 2.909, 8.469], [-1.254, 0.729, 8.466], [-6.295, 0.731, 8.468], [0.0, 2.912, 8.466], [-3.774, 0.73, 8.471], [-2.514, 2.909, 8.47], [-5.03, 2.91, 10.014], [0.003, 2.909, 10.014], [-6.292, 0.728, 10.014], [-1.255, 0.73, 10.011], [-2.512, 2.909, 10.015], [-3.775, 0.73, 10.015], [-6.29, 3.634, 10.498], [-3.771, 3.636, 10.501], [-1.254, 3.638, 10.498], [-2.514, 1.454, 10.499], [0.003, 1.457, 10.496], [-5.035, 1.456, 10.503], [-6.294, 3.635, 11.596], [-3.77, 3.629, 11.6], [-1.244, 3.637, 11.597], [-2.51, 1.455, 11.598], [0.005, 1.461, 11.594], [-5.038, 1.454, 11.602], [-3.722, 0.379, 14.597], [-7.498, 2.559, 14.597], [-1.834, 3.649, 14.597], [-5.611, 1.469, 14.597], [-5.61, 3.649, 14.597], [-1.834, 1.469, 14.597], [-3.722, 2.559, 14.598], [-7.499, 0.378, 14.598], [-4.985, 0.376, 16.442], [-1.209, 2.557, 16.442], [-4.985, 2.556, 16.442], [-1.209, 0.376, 16.442], [-3.097, 3.647, 16.443], [-6.874, 1.466, 16.443], [-3.097, 1.466, 16.443], [-6.874, 3.647, 16.443], [-3.727, 2.555, 18.238], [-3.727, 0.375, 18.238], [-1.839, 1.465, 18.238], [-7.504, 2.555, 18.238], [-1.839, 3.645, 18.238], [-7.504, 0.375, 18.238], [-5.615, 1.465, 18.238], [-5.615, 3.645, 18.238], [-4.987, 2.554, 20.024], [-4.987, 0.374, 20.024], [-3.099, 1.464, 20.024], [-1.211, 2.554, 20.024], [-3.099, 3.645, 20.024], [-1.211, 0.374, 20.024], [-6.876, 1.464, 20.024], [-6.876, 3.645, 20.024], [-3.729, 2.554, 21.808], [-3.729, 0.373, 21.808], [-1.841, 1.463, 21.807], [-7.506, 2.554, 21.808], [-1.841, 3.644, 21.807], [-7.506, 0.373, 21.808], [-5.618, 1.463, 21.807], [-5.618, 3.644, 21.807], [-4.99, 2.553, 23.594], [-4.99, 0.372, 23.594], [-3.102, 1.463, 23.594], [-1.213, 2.553, 23.594], [-3.102, 3.643, 23.594], [-1.213, 0.372, 23.594], [-6.878, 1.463, 23.594], [-6.878, 3.643, 23.594]]}, "structure_relaxed_in_r2scan": {"lattice_angstrom": [[0.0, 4.361, 0.0], [-7.553, 0.0, 0.0], [-3.295, -0.81, 41.979]], "species": ["Be", "Be", "Be", "Be", "Be", "Be", "Be", "Be", "Be", "Be", "Be", "Be", "Be", "Be", "Be", "Be", "H", "H", "H", "H", "H", "H", "C", "C", "C", "C", "C", "C", "C", "C", "C", "C", "C", "C", "C", "C", "C", "C", "C", "C", "C", "C", "C", "C", "C", "C", "C", "C", "C", "C", "C", "C", "C", "C", "C", "C", "C", "C", "C", "C", "C", "C", "C", "C", "C", "C", "C", "C", "C", "C", "C", "C", "C", "C", "C", "C", "C", "C", "C", "C", "C", "C", "C", "C", "C", "C", "C", "C", "C", "C", "C", "C", "C", "C", "C", "C", "C", "C", "C", "C", "C", "C", "C", "C", "C", "C", "C", "C", "C", "C", "C", "C", "C", "C", "C", "C", "C", "C", "C", "C", "C", "C", "C", "C", "C", "C", "C", "C", "C", "C", "C", "C", "C", "C", "C", "C", "C", "C", "C", "C", "C", "C", "C", "C", "C", "C", "C", "C", "C", "C", "C", "C", "C", "C", "H", "H", "H", "H", "H", "H", "Be", "Be", "Be", "Be", "Be", "Be", "Be", "Be", "Be", "Be", "Be", "Be", "Be", "Be", "Be", "Be", "Be", "Be", "Be", "Be", "Be", "Be", "Be", "Be", "Be", "Be", "Be", "Be", "Be", "Be", "Be", "Be", "Be", "Be", "Be", "Be", "Be", "Be", "Be", "Be", "Be", "Be", "Be", "Be", "Be", "Be", "Be", "Be"], "cartesian_positions_angstrom": [[-6.102, 2.276, -16.489], [-2.325, 4.456, -16.489], [-6.102, 4.456, -16.489], [-0.437, 1.186, -16.489], [-0.437, 3.366, -16.489], [-4.214, 3.366, -16.489], [-4.214, 1.186, -16.489], [-2.325, 2.276, -16.489], [-7.346, 2.276, -14.626], [-5.458, 1.186, -14.627], [-5.458, 3.366, -14.627], [-1.681, 3.366, -14.626], [-3.569, 4.456, -14.627], [-1.681, 1.186, -14.627], [-7.346, 4.456, -14.626], [-3.569, 2.276, -14.626], [-2.516, 0.002, -11.611], [-1.26, 2.183, -11.611], [-3.777, 2.183, -11.613], [-7.554, 0.001, -11.612], [-5.037, 0.002, -11.614], [-6.293, 2.181, -11.615], [-2.517, 0.002, -10.51], [-7.553, 0.001, -10.511], [-3.777, 2.183, -10.513], [-1.259, 2.185, -10.51], [-5.036, 0.001, -10.514], [-6.294, 2.181, -10.514], [-1.258, 0.73, -10.024], [-2.519, 2.91, -10.023], [-3.778, 0.729, -10.025], [-5.036, 2.908, -10.023], [-6.294, 0.728, -10.024], [-7.551, 2.908, -10.022], [-6.293, 0.73, -8.478], [-1.26, 0.726, -8.477], [-5.036, 2.91, -8.477], [-3.774, 0.728, -8.48], [-2.516, 2.911, -8.477], [-7.552, 2.908, -8.477], [-5.033, 1.455, -7.965], [-1.257, 3.635, -7.961], [-6.294, 3.638, -7.964], [-2.517, 1.456, -7.964], [-7.554, 1.454, -7.964], [-3.776, 3.637, -7.963], [-5.036, 1.454, -6.424], [-6.295, 3.635, -6.424], [-3.775, 3.634, -6.423], [-1.26, 3.633, -6.421], [-2.518, 1.453, -6.424], [-7.553, 1.454, -6.423], [-6.294, 2.182, -5.909], [-5.035, 0.0, -5.911], [-3.776, 2.181, -5.909], [-2.518, 4.362, -5.905], [-1.259, 2.18, -5.907], [-0.001, 4.361, -5.908], [-6.295, 2.178, -4.369], [-3.777, 2.18, -4.37], [-5.035, -0.002, -4.371], [-2.518, 0.002, -4.365], [-0.001, 0.0, -4.368], [-1.259, 2.183, -4.368], [-3.779, 0.727, -3.854], [-5.036, 2.906, -3.855], [-1.258, 0.729, -3.854], [-2.52, 2.908, -3.855], [-6.294, 0.725, -3.855], [-7.552, 2.908, -3.855], [-3.777, 0.727, -2.313], [-5.036, 2.907, -2.313], [-1.259, 0.727, -2.313], [-2.518, 2.907, -2.313], [-6.294, 0.727, -2.313], [-7.553, 2.907, -2.313], [-2.518, 1.454, -1.799], [-3.777, 3.634, -1.799], [0.0, 1.454, -1.799], [-1.259, 3.634, -1.799], [-5.036, 1.454, -1.799], [-6.294, 3.634, -1.799], [-2.518, 1.454, -0.257], [-3.777, 3.634, -0.257], [0.0, 1.454, -0.257], [-1.259, 3.634, -0.257], [-5.036, 1.454, -0.257], [-6.294, 3.634, -0.257], [-1.259, 2.18, 0.257], [-2.518, 4.361, 0.257], [-6.294, 2.18, 0.257], [0.0, 4.361, 0.257], [-3.777, 2.18, 0.257], [-5.036, 4.361, 0.257], [-1.259, 2.18, 1.799], [-2.518, 4.361, 1.799], [-6.294, 2.18, 1.799], [0.0, 4.361, 1.799], [-3.777, 2.18, 1.799], [-5.036, 4.361, 1.799], [0.0, 2.907, 2.313], [-1.259, 0.727, 2.313], [-5.036, 2.907, 2.313], [-6.294, 0.727, 2.313], [-2.518, 2.907, 2.313], [-3.777, 0.727, 2.313], [0.001, 2.906, 3.854], [-1.259, 0.727, 3.854], [-5.035, 2.907, 3.854], [-6.296, 0.726, 3.854], [-2.516, 2.905, 3.854], [-3.778, 0.726, 3.854], [-3.775, 3.634, 4.368], [-2.519, 1.452, 4.37], [-5.037, 1.454, 4.366], [-6.293, 3.634, 4.37], [-1.258, 3.635, 4.367], [-7.553, 1.453, 4.37], [-3.776, 3.634, 5.908], [-6.293, 3.634, 5.91], [-5.035, 1.454, 5.905], [-2.517, 1.451, 5.909], [-1.258, 3.631, 5.907], [0.0, 1.45, 5.91], [-7.554, 4.358, 6.424], [-6.294, 2.179, 6.423], [-1.258, 2.178, 6.424], [-2.516, 4.358, 6.423], [-3.776, 2.18, 6.422], [-5.035, 0.002, 6.422], [0.0, -0.003, 7.964], [-6.294, 2.179, 7.963], [-1.258, 2.176, 7.964], [-2.516, 4.356, 7.963], [-3.776, 2.177, 7.963], [-5.036, 4.36, 7.963], [-5.035, 2.906, 8.477], [-1.259, 0.723, 8.477], [-6.295, 0.726, 8.478], [-0.0, 2.904, 8.478], [-3.775, 0.723, 8.478], [-2.517, 2.903, 8.478], [-5.034, 2.907, 10.023], [-0.001, 2.903, 10.023], [-6.294, 0.724, 10.024], [-1.259, 0.724, 10.022], [-2.518, 2.902, 10.024], [-3.777, 0.726, 10.025], [-6.295, 3.63, 10.511], [-3.774, 3.632, 10.513], [-1.259, 3.631, 10.51], [-2.517, 1.45, 10.514], [-0.0, 1.45, 10.511], [-5.036, 1.453, 10.511], [-6.296, 3.632, 11.611], [-3.774, 3.634, 11.614], [-1.257, 3.63, 11.611], [-2.516, 1.449, 11.614], [0.002, 1.451, 11.611], [-5.039, 1.452, 11.611], [-3.737, 0.375, 14.596], [-7.514, 2.555, 14.596], [-1.849, 3.645, 14.595], [-5.626, 1.465, 14.596], [-5.626, 3.645, 14.595], [-1.849, 1.465, 14.596], [-3.737, 2.555, 14.596], [-7.514, 0.374, 14.596], [-4.98, 0.375, 16.454], [-1.204, 2.555, 16.454], [-4.98, 2.555, 16.454], [-1.204, 0.375, 16.454], [-3.092, 3.645, 16.454], [-6.869, 1.465, 16.454], [-3.092, 1.465, 16.454], [-6.868, 3.645, 16.454], [-3.726, 2.556, 18.271], [-3.726, 0.375, 18.271], [-1.837, 1.465, 18.271], [-7.502, 2.556, 18.271], [-1.837, 3.646, 18.271], [-7.502, 0.375, 18.271], [-5.614, 1.465, 18.271], [-5.614, 3.646, 18.271], [-4.989, 2.556, 20.07], [-4.989, 0.375, 20.07], [-3.1, 1.465, 20.07], [-1.212, 2.556, 20.07], [-3.1, 3.646, 20.07], [-1.212, 0.375, 20.07], [-6.877, 1.465, 20.07], [-6.877, 3.646, 20.07], [-3.722, 2.556, 21.866], [-3.722, 0.375, 21.866], [-1.834, 1.466, 21.866], [-7.499, 2.556, 21.866], [-1.834, 3.646, 21.866], [-7.499, 0.375, 21.866], [-5.611, 1.466, 21.866], [-5.611, 3.646, 21.866], [-4.986, 2.556, 23.667], [-4.986, 0.375, 23.667], [-3.098, 1.466, 23.668], [-1.209, 2.556, 23.667], [-3.098, 3.646, 23.668], [-1.209, 0.375, 23.667], [-6.874, 1.466, 23.668], [-6.874, 3.646, 23.668]]}}], "notes_on_the_results": {"notes": ["at hole barriers under 0.59 eV the Fermi level is inside r²SCAN's own valence band, whose holes may hold the barrier up"]}, "run_times": ["structure search with the learned potential PET-MAD, 6 runs (158 to 226 atoms): 1,143 to 2,364 s each on 16 vCPUs (AMD EPYC, Intel Xeon).", "r²SCAN relaxation in our DFT code, 2 runs (208 to 226 atoms): 238 to 241 s each on 16 vCPUs (Intel Xeon).", "r²SCAN single point in our DFT code, 2 runs (208 to 226 atoms): 613 to 927 s each on 16 vCPUs (Intel Xeon)."]}